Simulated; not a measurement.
{"formula": "Rb3Cd2FeCl9", "space_group": "C2/m", "property": "relaxed structure and formation energy", "method": {"name": "r²SCAN+U+rVV10 (U = 2.5 eV on Fe)", "program": "dft", "known_error": "On oxides and halides with a U in our tests, it missed measured formation enthalpies by 0.03 eV per atom and volumes by 2% on average. Its competing phases and elements may have used any of our builds. Put on one zero, their energies agreed within 0.13 meV per atom in nine of ten, but about one magnetic run in fifty ended in another state."}, "notes": ["A learned potential took the relaxation's first steps, and DFT finished it. No distortion of lower symmetry was looked for, except any that an order of spins or orbitals brings, so the crystal may be unstable against one.", "The hull is built from a list of measured and predicted phases of these elements, in the same method. Most of those were relaxed by a learned potential and then loosely by DFT, which in a few left the potential's cell as it was.", "The energies of the metals with a U, and of O₂, F₂ and Cl₂, each have a shift that is fitted to measured formation enthalpies.", "A label such as Rb1 counts that element's sites, in the structure's order.", "The formation energy is relative to bcc Rb, hcp Cd, Fe's fitted energy and Cl₂'s fitted energy.", "Our list of phases has no other structure of this formula, so none was compared.", "Its gap is called direct or indirect in the zone of the magnetic cell, which is twice as large as the crystal's primitive cell and folds its bands.", "In our tests on five chlorides and bromides, the gap in r²SCAN with a U was up to 1.5 eV too narrow.", "r²SCAN+U+rVV10 can choose the wrong magnetic order, or give one to a crystal that really has none.", "With a U, an order of the d orbitals can distort a crystal far more than it really does."], "caution": "Some of these results are doubtful; see the notes after them.", "structure": {"cell": {"a": 12.493, "b": 7.219, "c": 8.825, "beta": 90.19}, "sites": [["Rb", "2a", 0, 0, 0], ["Rb", "4i", 0.3318, 0, 0.6686], ["Cd", "4i", 0.334, 0, 0.1742], ["Fe", "2c", 0, 0, 0.5], ["Cl", "2b", 0, 0.5, 0], ["Cl", "4e", 0.25, 0.25, 0], ["Cl", "4i", 0.1693, 0, 0.3484], ["Cl", "8j", 0.0747, 0.2421, 0.6649]], "relaxed_in": "r²SCAN+U+rVV10 (U = 2.5 eV on Fe)", "before_relaxation": {"source": "a calculated one from the Alexandria database", "space_group": "P-3m1", "cell": {"a": 7.329, "c": 8.978}, "sites": [["Rb", "1a", 0, 0, 0], ["Rb", "2d", "1/3", "2/3", 0.3329], ["Cd", "2d", "1/3", "2/3", 0.8244], ["Fe", "1b", 0, 0, 0.5], ["Cl", "3e", 0.5, 0, 0], ["Cl", "6i", 0.1605, 0.8395, 0.6588]]}}, "values": {"formation_energy_eV_per_atom": -1.714, "energy_above_hull_meV_per_atom": 21, "band_gap_eV": 2.31, "gap_is_direct": false, "least_direct_gap_eV": 2.38, "density_g_per_cm3": 3.57, "volume_Å3_per_atom": 26.53, "magnetic_order": "antiferromagnetic", "kind_of_order_is_decided_in_this_method": true, "net_moment_μB_per_formula_unit": 0.0, "dimensions_of_bonding": 3, "is_polar": false, "nearest_neighbours_Å": {"Fe–Cl": 2.46, "Cd–Cl": 2.57, "Rb–Cl": 3.47}, "neighbours": {"Rb1 and Rb2": "12 Cl at 3.47 to 3.73 Å [RbCl₁₂ cuboctahedron]", "Cd": "6 Cl (1 at 2.57, 3 at 2.59 and 2 at 2.60 Å) [CdCl₆ octahedron]", "Fe": "6 Cl (4 at 2.46 and 2 at 2.51 Å) [FeCl₆ octahedron]", "Cl1 and Cl2": "2 Cd at 2.59 Å (180° apart) and 4 Rb at 3.59 to 3.61 Å", "Cl3 and Cl4": "1 Fe at 2.46 to 2.51 Å, 1 Cd at 2.57 to 2.60 Å (Fe–Cl–Cd 176°) and 4 Rb at 3.47 to 3.73 Å"}, "lowest_mixture_of_other_formulas": [{"formula": "RbCdCl3", "space_group": "Pnma", "share_of_atoms": 0.667, "formation_energy_eV_per_atom": -1.762, "structure_is_from": "the Materials Project"}, {"formula": "RbFeCl3", "space_group": "C2/c", "share_of_atoms": 0.333, "formation_energy_eV_per_atom": -1.681, "structure_is_from": "the Materials Project"}], "energy_above_that_mixture_meV_per_atom": 21}, "notes_on_the_results": {"notes": ["The crystal's relaxation began in space group P-3m1 with 15 atoms in the primitive cell, and didn't keep that symmetry.", "Through its 6 Cl, Cd shares corners with 3 Cd (Cd–Cl–Cd 180°) and 3 Fe. Through its 6 Cl, Fe shares corners with 6 Cd. That count leaves out Rb.", "Occupations of the d shells' natural orbitals, out of 1 for each spin, with U = 2.5 eV on Fe: Fe, majority 1.00 × 3, 0.99 × 2 and minority 0.99, 0.13, 0.10, 0.03 × 2.", "The electrons with a U may settle in several states, and this is the lowest that a search found in this cell. The orbitals with a U have less symmetry than the starting structure, and the atoms were free to follow."]}, "run_times": {"relaxation_and_ground_state": ["The learned potential PET-OMat, first guess at the structure, which DFT may not use (15 atoms): 9 s on 4 vCPUs (AMD EPYC).", "r²SCAN+U+rVV10 single point (15 atoms, 36 k-points, spin-polarised): 79 s on 4 vCPUs (Intel Xeon).", "r²SCAN+U+rVV10 search for the lowest filling of the orbitals, 2 runs (15 atoms, 9 k-points, spin-polarised, light settings): 2.4 to 2.9 min each on 4 vCPUs (Intel Xeon).", "r²SCAN+U+rVV10 search for the lowest filling of the orbitals (30 atoms, 4 k-points, spin-polarised, light settings): 25 s on 16 vCPUs (Intel Xeon).", "r²SCAN+U+rVV10 single point, 9 runs (15 atoms): from 10 s (18 k-points, light settings) to 3.5 min (36 k-points, spin-polarised) on 4 vCPUs (Intel Xeon), summing to 8.3 min.", "r²SCAN+U+rVV10 single point, 12 runs (spin-polarised): from 11 s (15 atoms, 36 k-points) to 86 s (30 atoms, 16 k-points, light settings) on 16 vCPUs, summing to 5.1 min.", "r²SCAN+U+rVV10 relaxation, 6 runs (spin-polarised): from 17 s (15 atoms, 96 k-points, 2 steps) to 3.1 min (30 atoms, 64 k-points, 2 steps) on 16 vCPUs, summing to 5.6 min.", "r²SCAN+U+rVV10 single point with band energies, 2 runs (30 atoms, 64 k-points, spin-polarised): 86 s (bands at 29 k-points) and 2.2 min (bands at 82 k-points) on 16 vCPUs (Intel Xeon).", "Together these used 4.9 vCPU-hours."]}}